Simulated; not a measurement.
{"formula": "Bi4As2Se3", "space_group": "P-3m1", "property": "core-level binding energy in X-ray photoemission", "of": {"line": "Se 3d5/2"}, "method": {"name": "HSE06 without the valence electrons' spin–orbit coupling, with a core electron taken out of one atom in a supercell of 81 atoms, and the valence electrons relaxed (ΔSCF)", "program": "dft", "known_error": "In our tests without moments, this calculation in HSE06 put 15 measured lines of elements past Ti too low by 0.4 to 2.8 eV, so only differences between one element's crystals should be set against measurements."}, "notes": ["The hole leaves the supercell charged. The DFT code adds 0.04 eV for its periodic images, with the electrons' permittivity of 20.9 to 37.7 that it gives in r²SCAN.", "Counted from the valence band's top, an energy tells as much of that top as of the atom's charge, and a spectrum that is counted from the Fermi level would lie higher.", "If the valence band's top is mainly of the p states of Bi, spin–orbit coupling would raise it, and the energy with it, by tenths of an eV.", "The sites of Se are numbered as the structure lists them, and a value without a site is the mean over its atoms.", "The energies are the calculation's own, with no measured line to set their scale. In the supercell, the DFT code's search for a lower state of the electrons was off. Satellites, vibrations and surfaces are left out.", "The remaining notes are on the crystal's structure and ground state.", "Without spin–orbit coupling, the gap in r²SCAN+rVV10 of a compound of Pb, Bi or Po can be far wider than the real one, as it is in PbTe and Bi₂Te₃.", "With spin–orbit coupling a gap in r²SCAN+rVV10 is usually too narrow, so it needn't be nearer the real one than the gap without."], "values": {"binding_energy_from_the_valence_band_top_eV": 52.48, "binding_energy_from_the_valence_band_top_by_site_eV": {"Se1": 52.3, "Se2": 52.57}, "counted_from": "the valence band's top"}, "structure": {"cell": {"a": 4.174, "c": 16.699}, "sites": [["Bi", "2c", 0, 0, 0.3271], ["Bi", "2d", "1/3", "2/3", 0.1155], ["As", "2d", "1/3", "2/3", 0.7899], ["Se", "1a", 0, 0, 0], ["Se", "2d", "1/3", "2/3", 0.4187]], "relaxed_in": "r²SCAN+rVV10", "starting_structure": "a calculated one from the Alexandria database"}, "ground_state": {"method": "r²SCAN+rVV10", "program": "dft", "energy_above_hull_meV_per_atom": 30, "magnetic_order": "none"}, "notes_on_the_results": {"notes": ["The same calculation in plain r²SCAN gives a mean of 53.60 eV. Part of that difference is the core's own, and alike in all of the element's crystals.", "The remaining notes are on the crystal's structure and ground state.", "Spin–orbit coupling takes the ground state's density of states at the Fermi level from 0.00 to 0.03 per eV per atom."]}, "run_times": {"this_property": ["HSE06 single point (9 atoms, 98 k-points): 26 s on 16 vCPUs (Intel Xeon).", "r²SCAN DFPT permittivity and Born charges with their ground state (9 atoms, 225 k-points, 1,152-point k-mesh for the density and further k-points of its own for the field's response): 70 s on 16 vCPUs (AMD EPYC).", "pydefect, image-charge correction: 2 s on 4 vCPUs (AMD EPYC).", "HSE06 ΔSCF core-level binding energy from a ground state and a spin-polarised core-hole run, 2 runs (81 atoms, 9 k-points): 2.1 to 3.7 h each on 32 vCPUs (Intel Xeon).", "r²SCAN+rVV10 single point (9 atoms, 81 k-points): 14 s on 4 vCPUs (AMD EPYC).", "r²SCAN single point (9 atoms, 81 k-points): 12 s on 4 vCPUs (AMD EPYC).", "r²SCAN ΔSCF core-level binding energy from a ground state and a spin-polarised core-hole run, 2 runs (81 atoms, 9 k-points): 3.4 to 6.7 min each on 16 vCPUs (AMD EPYC).", "Together these used 190 vCPU-hours."]}}